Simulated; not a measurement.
{"property": "capture of carriers at a defect's level", "host": "wurtzite GaN", "formula": "GaN", "space_group": "P6_3mc", "defect": "an interstitial Mo", "symbol": "Mo_i", "level": "(+2/+1)", "series": ["Capture at the levels of Mo_i in wurtzite GaN", "Capture at the (+2/+1) level of Mo_i in wurtzite GaN, alone and with a neighbouring defect", "Capture at the (+2/+1) level of interstitials in wurtzite GaN", "Capture at the (+2/+1) level of interstitial Mo, in several hosts"], "method": "Every value is calculated by DFT, and not measured, in our plane-wave PAW DFT code. Each is under its method's name: the screened hybrid HSE06; DD-r²SCAN, which is r²SCAN with a share of 1/ε∞ = 0.184 of unscreened exact exchange; the middle-range hybrid HISS; or plain r²SCAN, whose gap is too narrow. The cell has 156 sites, on r²SCAN's lattice, with one mean-value k-point and smooth cutoffs centred on 480 eV (HSE06 and HISS) and 510 eV (DD-r²SCAN and r²SCAN). Each charge's start came from a search of many sites, shapes and spins in r²SCAN and HSE06. HSE06 relaxed those starts. To find two states that a downhill path joins, one charge's structure is then given the other charge and relaxed. Each method relaxed both states at those spins, and followed each along the line through the minima, with closed shells kept unpolarised. Lower electronic states were searched for at both minima's structures, and not at the other points. The points take a looser SCF tolerance than the default, which moved a test's energy by under 0.2 meV. Where the carrier leaves its orbital on the defect, the difference of the two curves is extended as a straight line. Levels have Kumagai and Oba's correction (Phys. Rev. B 89, 195205), and count from that method's own band edges. The ions beyond the cell are added, as a second vibration that a point charge displaces, to the relaxation energies, Huang–Rhys factors, light, barriers and cross-sections. Cross-sections follow Alkauskas, Yan and Van de Walle (Phys. Rev. B 90, 075202), on each method's anharmonic curves. All take HSE06's electron–phonon coupling with the bands within 26 meV of the edge, uncorrected for the cell's charge, and a point charge's Sommerfeld factor at HSE06's harmonic mean mass. That analysis is by our own code. There is no spin–orbit coupling, dispersion term, vibrational entropy or narrowing of the gap by vibrations.", "lab_check": {"result": "This kind missed most of the marks that were set before it was compared with measurements. Only its levels passed. The figures are HSE06's, mostly for Si, Ge and GaN, and no gate oxide or silicon nitride was checked.", "levels": "Passed in HSE06 and DD-r²SCAN, and missed in the other two. 55 of 57 were found, and missed by 0.13 eV on average (10% of the gap), and by up to 0.67. DD-r²SCAN's missed by 0.13, HISS's by 0.18 and r²SCAN's by 0.28. Differences within a host missed by 0.14 eV, which is 90% of their mean size, though those over 0.2 eV had the right sign in 93% of pairs. The only three in oxides (Ga₂O₃ and ZnO) were all about 0.4 eV too shallow (34 to 71% of their depth). HSE06's gaps of GaN and AlN are 8% too narrow, and the other hybrids' 5 to 16% too wide. Oxides' gaps may be further off.", "relaxation_energies": "Missed. 20 were too large by 0.17 eV on average (53% of the measured mean), as an offset and not a factor, and the other hybrids' were larger still. In GaN about 0.07 eV of that comes from how the measured ones are defined. Changes within a host were good to 28%, and those over 0.1 eV had the right sign in 96% of pairs. Ten phonon energies were 37% too low, largely as they leave out the ions beyond the cell.", "light": "Missed. All 16 energies were too low, by 0.45 eV on average (17%; DD-r²SCAN's missed by 12% and HISS's by 11%) and by up to 1.3 in ZnO, though changes over 0.2 eV within a host all had the right sign. Ten widths in GaN were within 11% on average, but their order was unreliable.", "cross_sections": "Missed badly. 30 of 44 got a value. The 16 that release under three times their relaxation energy were off by a median factor of 10, and by up to 10⁵. The other 14 were off by a median factor of about 6,000, and by up to 10¹⁰ or more, nearly all too low, as were all 7 at attractive centres.", "barriers": "Missed. The cross-sections' own had a value for only 11, which missed by 0.02 eV on average, or as much as their size. Of the 16 classical barriers on the curves, 8 were under 0.1 eV, and the rest were 0.12 to 2.3 eV. So a high barrier or a small cross-section here doesn't show that the real capture is slow."}, "known_error": "A random sample, of 69 levels of 25 defects, was repeated in HSE06 in a cell about twice as large, at one k-point. In gaps over 2 eV the levels moved by 0.3% of the gap on average, the relaxation energies by 1.5% of their mean and the barriers by 5% of theirs. In narrower gaps those were 1.3%, 7% and 27%, the last mostly in a few cases. Cross-sections typically moved under twofold, but at worst by over 10⁵ (in Ge). By the later, fuller set of those repeats, about one in nine distances between the minima, and one in seven Huang–Rhys factors, moved by 10% or more. Searching 26 crossings in all coordinates changed their barriers by about 20% of their mean, and lowered 5 by over 0.1 eV. In a small cell, VASP's HSE06 repeated 172 sums of the two relaxation energies to 0.3% of their mean in the wider gaps, and to 0.5% in the narrower. In one more it ended in another electronic state, and was 55% higher. A barrier that rests on an extended curve is rough. Searching 47 defects again, with three times the random moves, found a state that was over 0.1 eV lower at 5 of their 154 stable charges (3%), all in oxides.", "definitions": "Q is the mass-weighted distance along the straight line from the higher charge's minimum (x = 0) to the lower's (x = 1). A charge's relaxation energy is its energy at the other's structure above its own minimum. Its phonon energy is from the cell's curvature along Q about that minimum, and its Huang–Rhys factor counts the phonons in its relaxation. A barrier on the curves is the least classical energy at which the two states meet, with the carrier at its band's edge. Tunnelling or a crossing off the line can make a real activation energy far lower, and a repulsive centre's field adds to it. Marcus's is (released − λ)²/4λ, for the mean relaxation energy λ, where the two are within twofold. A capture is inverted if it releases more than the final charge's relaxation energy. Light's energies are vertical ones, between the level and that band's edge. They're given where they lie in the gap and both charges keep the carrier on the defect, and don't show that it glows. A width is at half height, for a Gaussian. It takes one vibration along the line for all those in the cell, and so is narrower than they would give wherever soft and stiff ones both take part. A cross-section is for direct capture by many phonons alone, into one final structure, and is the coefficient over √(3kT/m), with the density-of-states mass. It leaves out capture through excited or hydrogen-like states, other vibrations, Auger capture and light, so a real one can be far larger. The carrier is taken to be in its band, though many oxides trap holes by themselves. A host's atom between the sites, with an empty site beside it, has sometimes just swung aside by about 1 Å, with its bonds whole. A small v is a vacancy.", "notes_with_values_in_HSE06_unless_they_name_another_method": ["Some of these results are doubtful; see the notes after them."], "band_gap_eV": {"HSE06": 3.21, "DD-r²SCAN": 3.69, "HISS": 4.06, "r²SCAN": 2.36}, "level_above_valence_band_eV": {"HSE06": 2.42, "DD-r²SCAN": 2.69, "HISS": 2.86, "r²SCAN": 1.91}, "distance_between_the_minima_u½Å": {"HSE06": 5.25, "DD-r²SCAN": 5.55, "HISS": 5.35, "r²SCAN": 5.36}, "longest_move_of_an_atom_Å": {"HSE06": 0.48, "DD-r²SCAN": 0.5, "HISS": 0.5, "r²SCAN": 0.45}, "part_of_each_relaxation_energy_from_ions_beyond_the_cell_eV": 0.14, "states": [{"charge": 2, "net_spin_μB": 2, "structure_in_HSE06": "One Mo lies between the sites, with 6 N at 2.08 to 2.44 Å and 5 Ga at 2.31 to 2.69 Å. Of the host's other atoms, these have drawn apart: Ga–N from 1.95 to 2.82 Å.", "relaxation_energy_eV": {"HSE06": 0.66, "DD-r²SCAN": 0.7, "HISS": 0.73, "r²SCAN": 0.66}, "phonon_energy_meV": {"HSE06": 15, "DD-r²SCAN": 16, "HISS": 16, "r²SCAN": 16}, "Huang_Rhys_factor": {"HSE06": 35.0, "DD-r²SCAN": 38.0, "HISS": 38.0, "r²SCAN": 34.0}}, {"charge": 1, "net_spin_μB": 1, "structure_in_HSE06": "One Mo lies between the sites, with 6 N at 2.25 to 2.36 Å and 6 Ga at 2.30 to 2.69 Å. Only an atom's twelve nearest neighbours are counted, and others may be as near as the last.", "relaxation_energy_eV": {"HSE06": 0.66, "DD-r²SCAN": 0.7, "HISS": 0.72, "r²SCAN": 0.59}, "phonon_energy_meV": {"HSE06": 17, "DD-r²SCAN": 16, "HISS": 17, "r²SCAN": 15}, "Huang_Rhys_factor": {"HSE06": 32.0, "DD-r²SCAN": 36.0, "HISS": 36.0, "r²SCAN": 31.0}}], "electron_capture": {"reaction": "Mo_i(+2) + e⁻ → Mo_i(+1)", "centre": "attractive", "energy_released_eV": {"HSE06": 0.79, "DD-r²SCAN": 1.0, "HISS": 1.2, "r²SCAN": 0.46}, "barrier_rests_on_an_extended_curve_in": "HSE06 and DD-r²SCAN", "barrier_on_the_curves_eV": {"HSE06": 0.01, "DD-r²SCAN": 0.05, "r²SCAN": 0.01}, "Marcus's_barrier_eV": {"HSE06": 0.01, "DD-r²SCAN": 0.03, "HISS": 0.08, "r²SCAN": 0.01}, "emitted_light_eV": {"HSE06": 0.13, "DD-r²SCAN": 0.3, "HISS": 0.48}, "its_width_at_0_K_eV": {"HISS": 0.33}, "absorbed_light_that_frees_the_carrier_eV": {"HSE06": 1.45, "DD-r²SCAN": 1.7, "HISS": 1.93, "r²SCAN": 1.12}, "doubts_on_the_cross_section": "The coupling was taken at a minimum beyond the stretch over which the curves follow one orbital, so it may be another orbital's. A value over 2.1e-13 cm² passes what s-wave scattering allows at 300 K, so it only shows that the capture is very fast.", "direct_multiphonon_cross_section_at_300_K_cm²": {"HSE06": 3.1e-13, "DD-r²SCAN": 1.2e-13, "HISS": 2.2e-14, "r²SCAN": 3.1e-13}, "its_range_among_the_hybrids_in_decades": 1.1, "in_HSE06": {"coupling_eV_per_u½Å": 0.026, "coupling_taken_at": "Mo_i(+1)", "Sommerfeld_factor_at_300_K": 15.0, "coefficient_at_300_K_cm³_per_s": 8.1e-06, "cross_section_cm²": {"150 K": 6.2e-13, "450 K": 2e-13}, "its_activation_energy_near_300_K_eV": -0.03}}, "hole_capture": {"reaction": "Mo_i(+1) + h⁺ → Mo_i(+2)", "centre": "repulsive", "energy_released_eV": {"HSE06": 2.42, "DD-r²SCAN": 2.69, "HISS": 2.86, "r²SCAN": 1.91}, "barrier_rests_on_an_extended_curve_in": "r²SCAN", "barrier_on_the_curves_eV": {"HSE06": "not found, as too few points count", "DD-r²SCAN": "not found, as too few points count", "HISS": "not found, as too few points count"}, "Marcus's_barrier_eV": {"HSE06": 1.18, "DD-r²SCAN": 1.42, "HISS": 1.58, "r²SCAN": 0.66}, "emitted_light_eV": {"HSE06": 1.77, "DD-r²SCAN": 1.99, "HISS": 2.13, "r²SCAN": 1.25}, "its_width_at_0_K_eV": {"DD-r²SCAN": 0.3}, "absorbed_light_that_frees_the_carrier_eV": {"HSE06": 3.09, "DD-r²SCAN": 3.39, "HISS": 3.58}, "direct_multiphonon_cross_section_at_300_K_cm²": {"r²SCAN": 2.1e-24}, "in_HSE06": {"coupling_eV_per_u½Å": 0.0085, "coupling_taken_at": "Mo_i(+2)", "Sommerfeld_factor_at_300_K": 0.0056}}, "agreement_between_methods": {"the_level_lies": {"in the gap's upper half": "HSE06, DD-r²SCAN, HISS and r²SCAN"}, "the_electron's_capture_is": {"inverted": "HSE06, DD-r²SCAN and HISS", "not inverted": "r²SCAN"}, "the_hole's_capture_is": {"inverted": "HSE06, DD-r²SCAN, HISS and r²SCAN"}, "range_of_λ_among_the_hybrids_as_percent_of_its_mean": 9}, "atoms_in_HSE06": {"orbital_that_takes_the_carrier": "By Löwdin's projections at x = 0.5 and one k-point, which can make like atoms differ, it has 65% on Mo1 (mostly d), and 1% on the half of the atoms that is furthest from the defect.", "bonds_and_near_distances_that_change_most_Å_from_+2_to_+1": ["Ga1–N1 2.823 → 2.188", "Ga1–Ga5 2.725 → 2.977", "N1–Mo1 2.077 → 2.251", "Ga2–N2 2.064 → 2.194", "Ga4–Mo1 2.807 → 2.684", "Ga2–Mo1 2.424 → 2.301"], "columns": "atom | place at x = 0, in Å from the defect's middle | move to x = 1, in Å | moments at x = 0 and 1, in μB | Bader charges likewise", "nearest_atoms": ["Mo1 | 0.00 0.00 0.00 | -0.20 0.12 -0.02 | 1.40 0.73 | 1.15 0.75", "N1 | 1.34 -0.77 1.39 | 0.09 -0.05 -0.16 | 0.13 0.04 | -1.64 -1.68", "N2 | -0.18 1.94 1.14 | -0.02 0.05 0.10 | 0.05 0.04 | -1.68 -1.69", "N3 | -1.77 -0.82 1.13 | -0.06 0.00 0.09 | 0.05 0.04 | -1.68 -1.69", "N4 | -0.31 -1.75 -1.45 | 0.10 -0.01 0.02 | 0.03 0.01 | -1.66 -1.66", "N5 | 1.37 1.15 -1.45 | 0.06 -0.08 0.01 | 0.03 0.01 | -1.66 -1.66", "Ga1 | 1.58 -0.91 -1.42 | 0.05 -0.03 0.47 | 0.02 0.01 | 1.47 1.55", "Ga2 | -0.21 2.24 -0.90 | 0.01 -0.01 -0.04 | 0.04 0.01 | 1.63 1.55", "Ga3 | -2.05 -0.94 -0.91 | 0.02 0.00 -0.04 | 0.04 0.02 | 1.63 1.56", "N6 | -1.74 1.01 -1.37 | -0.10 0.05 -0.06 | 0.03 0.01 | -1.67 -1.66", "Ga4 | -1.83 1.06 1.84 | -0.02 0.02 0.02 | 0.01 0.01 | 1.68 1.67", "Ga5 | 3.10 -1.78 -3.50 | -0.07 0.04 0.06 | 0.00 0.00 | 1.69 1.70"]}, "curves_in_HSE06": {"columns": "x | Q in u½Å | the cell's energy in eV above its own minimum, of Mo_i(+2) | of Mo_i(+1). Brackets mark a point that the curve leaves out, as one charge's electrons are changing their state there or before it, and a dash one that wasn't obtained.", "points": ["-1.31 | -6.89 | 2.702 | –", "-1.06 | -5.57 | 1.476 | –", "-0.77 | -4.03 | 0.652 | –", "-0.46 | -2.42 | 0.204 | (1.065)", "0.00 | 0.00 | 0.000 | 0.518", "0.25 | 1.31 | 0.044 | 0.297", "0.50 | 2.63 | 0.155 | 0.145", "0.75 | 3.94 | 0.313 | 0.044", "1.00 | 5.25 | (0.514) | 0.000", "1.47 | 7.75 | (1.173) | 0.375", "1.57 | 8.27 | – | 0.622", "1.77 | 9.31 | – | 1.468", "1.94 | 10.17 | – | 2.693"]}, "host_crystal": {"primitive_cell_Å": ["3.1839 0.0000 0.0000", "-1.5920 2.7574 0.0000", "0.0000 0.0000 5.1846"], "supercell_matrix": [[3, -1, 1], [-2, -3, 2], [1, -2, -2]], "nearest_image_Å": 12.6, "means_over_directions_in_r²SCAN": {"optical_permittivity": 5.43, "static_permittivity": 9.95, "mean_longitudinal_optical_phonon_meV": 91}, "masses_of_one_band_and_valley_in_HSE06": {"electron": {"density_of_states": 0.2, "harmonic_mean": 0.2}, "hole": {"density_of_states": 1.4, "harmonic_mean": 0.51}}}, "notes_on_the_results": {"notes_with_values_in_HSE06_unless_they_name_another_method": ["In HSE06, HISS and r²SCAN the carrier changes its orbital on the defect between the minima. The curves keep to one orbital, so barriers beyond that change are less sure."]}, "run_times": ["HSE06 relaxation and search for lower electronic states in our DFT code, 3 runs (157 atoms): 25 to 35 s each on one H100.", "HSE06 in our DFT code: both charges' relaxations, the points of both curves, and the searches for lower electronic states (157 atoms): 244 s on one H100.", "HSE06 relaxation of the perfect supercell, and band edges in the primitive cell, in our DFT code (156 atoms): 19 s on one H200.", "HSE06 electron–phonon couplings with the band edges in our DFT code (157 atoms): 167 s on one H100.", "DD-r²SCAN in our DFT code: both charges' relaxations, the points of both curves, and the searches for lower electronic states (157 atoms): 300 s on one H100.", "DD-r²SCAN relaxation of the perfect supercell, and band edges in the primitive cell, in our DFT code (156 atoms): 17 s on one H200.", "HISS in our DFT code: both charges' relaxations, the points of both curves, and the searches for lower electronic states (157 atoms): 340 s on one H100.", "HISS relaxation of the perfect supercell, and band edges in the primitive cell, in our DFT code (156 atoms): 28 s on one H200.", "r²SCAN in our DFT code: both charges' relaxations, the points of both curves, and the searches for lower electronic states (157 atoms): 697 s on 32 vCPUs (AMD EPYC).", "r²SCAN relaxation of the perfect supercell, and band edges in the primitive cell, in our DFT code (156 atoms): 12 s on one H200."]}